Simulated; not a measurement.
{"property": "XPS core-level shifts at a defect", "host": "bulk 2H-WS₂", "formula": "WS2", "space_group": "P6_3/mmc", "defect": "Nb on a site of W", "symbol": "Nb_W(-1)", "charge": -1, "series": ["Core-level shifts of the host's atoms around a guest on a site of W in bulk 2H-WS₂"], "method": "Every value is calculated by DFT, and not measured, in the plane-wave PAW program VASP 6.6.1. The cell has 120 sites, on the measured lattice (Schutte et al., Journal of Solid State Chemistry, 1987, doi:10.1016/0022-4596(87)90057-0), with one mean-value k-point, a cutoff of 320 eV and the PAW files Nb_sv, S_GW and W_sv. The start is the lowest state of this charge in an earlier search of many sites, shapes and spins, in r²SCAN and HSE06. Its relaxation is in the meta-GGA r²SCAN, as a closed shell. That state's bonds, charges and core levels are used to choose at most three atoms, within 5.5 Å of the defect. On that structure, r²SCAN, the screened hybrid HSE06 and the GGA PBEsol give each one's binding energy as the difference of two total energies (ΔSCF), without and with a whole core hole. Its electron leaves the cell, the valence electrons relax, and the atoms and the other core electrons are held. The hole has no spin, and there is no spin–orbit coupling. Such an energy holds a constant of the PAW file, so only its shift is given, from a reference in the same supercell. Our own code aligns each cell with the perfect one by its far atoms' core levels, and takes out the potential of a charged defect's images, as Kumagai and Oba's point charges (Phys. Rev. B 89, 195205) in the crystal's calculated static permittivity. Bader charges are from critic2, with the smooth valence density summed in the whole density's basins, so they can differ from all-electron ones. The warm-ups start from neutral atoms' density, which in a charged cell draws a harmless warning from VASP's mixer (BRMIX).", "definitions": "A positive shift is to a higher binding energy. It's that between two peaks of one sample, with one Fermi level, in the limit of few defects. A defect that moves the Fermi level also moves all the peaks together, which isn't counted. A charged defect's own potential is counted, with no screening by free carriers or by a nearby defect of the other sign. The initial-state part is from the Kohn–Sham core level in the ground state, and the screening part is the rest, which is negative where the electrons screen the hole better than at the reference. The final state is the one that an SCF with a closed shell reached, and there are no satellites, widths or intensities. Few atoms lie beside a dilute defect, so a shift doesn't show that its peak could be seen. A small v is a vacancy.", "lab_check": "This method missed its lab check, whose mark was a mean miss of 25%. On 36 shifts of a host's atom with one or two known bonds changed, r²SCAN's mean miss was 0.63 eV, or 56% of the measured shifts' mean size (59% in HSE06 and 52% in PBEsol). Of the 34 that were measured at 0.3 eV or more, it gave 33 the right sign and 1 almost no shift, but it gave the smaller shift of Si–H in silicon the wrong sign. All are lines of O, C, Si, Ge or As, so no metal's line was checked, and none was measured at a lone defect in a bulk crystal. They are of the same bond at a surface, at an interface or in a film, where its strain, screening and charge differ. Our shift was too large in 13 of the 14 where our defect was charged (mostly O–H), and too small in 15 of the 22 where it was neutral. On 6 shifts between two forms of a guest, mostly in heavily doped or implanted samples, r²SCAN's mean miss was 2.55 eV (89%), with every sign right. Most of that miss is from two shifts in SiO₂ between forms of opposite charge, which it made about 2.5 times too large.", "known_error": "In our tests in r²SCAN, a cell about twice as large moved 35 shifts at 16 charged defects by a mean 0.02 eV (1.5% of their mean size) and at most 0.08, and 12 shifts at 6 neutral ones by a mean 0.04 eV (6%) and at most 0.15, at a deep defect in silicon. A cutoff of 600 eV with harder PAW files for the light elements moved 20 shifts by a mean 0.01 eV (0.7%). Like atoms' core levels in the perfect cells differ by up to 0.04 eV, and mostly by under 0.01, so a shift of under 0.1 eV means little. Searching 61 defects again, with three times the random moves, found a lower state at 7 of their 183 stable charges (4%).", "notes": ["Nb's own line isn't given, as this defect is the reference for Nb's other forms in this crystal.", "In our tests on a few gas molecules, the frozen core of this PAW file for S made S 2p shifts about 6% larger than all-electron ΔSCF's in PySCF."], "lines": [{"line": "S 2p", "atom": "S7", "which": "the S whose bonds the defect changes most, or one of several such, which is on or near a site of its own, 2.4 Å from the nearest part of the defect", "neighbours_in_r²SCAN": "2 W at 2.40 Å and 1 Nb at 2.44 Å", "Bader_charge_in_r²SCAN_e": -0.74, "against": "the line of S in the perfect crystal", "shift_eV": {"r²SCAN": -0.77, "HSE06": -0.79, "PBEsol": -0.74}, "agreement_between_methods": "The three methods agree on the sign. They span 0.05 eV, or 7% of their mean size.", "parts_in_r²SCAN_eV": {"initial_state": -0.77, "screening": 0.0}, "alignment_and_images_included_in_r²SCAN_eV": -0.27, "reference_sites_in_r²SCAN": [{"neighbours": "3 W at 2.40 Å", "Bader_charge_e": -0.68}]}, {"line": "W 4f", "atom": "W9", "which": "of the W at and around the defect, the one with the largest initial-state shift, which is on or near a site of its own, 3.2 Å from the nearest part of the defect", "neighbours_in_r²SCAN": "6 S at 2.40 Å", "Bader_charge_in_r²SCAN_e": 1.33, "against": "the line of W in the perfect crystal", "shift_eV": {"r²SCAN": -0.52, "HSE06": -0.54, "PBEsol": -0.5}, "agreement_between_methods": "The three methods agree on the sign. They span 0.04 eV, or 8% of their mean size.", "parts_in_r²SCAN_eV": {"initial_state": -0.52, "screening": 0.0}, "alignment_and_images_included_in_r²SCAN_eV": -0.26, "reference_sites_in_r²SCAN": [{"neighbours": "6 S at 2.40 Å", "Bader_charge_e": 1.36}]}], "structure_in_r²SCAN": {"shape": "One Nb lies on a 6-fold site of W, with 6 S at 2.44 Å.", "largest_force_eV_per_Å": 0.01, "triplet_above_the_closed_shell_at_this_structure_and_k_point_eV": 1.34, "nearest_and_most_shifted_atoms": {"columns": "atom, x, y and z (Å from the defect's middle), Bader charge (e), and initial-state shift (eV; S 2p and W 4f) from its own site in the perfect crystal, or for one of the defect's own atoms from its reference", "rows": ["Nb1 0.000 0.000 0.000 +1.60 –", "S2 -1.609 0.929 1.583 -0.74 -0.76", "S3 -0.001 -1.858 -1.583 -0.74 -0.76", "S4 0.000 -1.858 1.583 -0.74 -0.77", "S5 -1.610 0.928 -1.583 -0.74 -0.76", "S6 1.610 0.930 -1.582 -0.74 -0.77", "S7 1.611 0.930 1.583 -0.74 -0.77", "W8 1.577 -2.743 0.000 +1.33 -0.52", "W9 -1.587 2.738 0.000 +1.33 -0.52", "W10 -1.579 -2.743 0.000 +1.33 -0.51", "W11 3.166 0.005 0.000 +1.33 -0.51", "W12 -3.166 0.004 0.000 +1.33 -0.52", "W13 1.587 2.740 0.000 +1.33 -0.51", "S14 -3.151 -1.819 1.563 -0.69 -0.42", "S15 -3.152 -1.819 -1.563 -0.69 -0.42", "S16 3.151 -1.820 -1.562 -0.69 -0.42"]}, "primitive_cell_Å": ["3.1530 0.0000 0.0000", "-1.5765 2.7306 0.0000", "0.0000 0.0000 12.3230"], "supercell_matrix": [[0, -4, 0], [1, 0, 1], [-5, -3, 0]], "nearest_image_Å": 12.6}, "run_times": ["r²SCAN relaxation in VASP, with core levels and a triplet's single point (120 atoms): 601 s on 16 vCPUs (AMD EPYC).", "r²SCAN relaxation of the perfect cell in VASP, with core levels (120 atoms): 368 s on 16 vCPUs (AMD EPYC).", "r²SCAN single point in VASP, and its Bader charges in critic2, 2 runs (120 atoms): 146 to 178 s each on 16 vCPUs (AMD EPYC).", "r²SCAN single points without a core hole and with each, in VASP, from a semilocal warm-up, 3 runs (120 atoms): 343 to 639 s each on 16 vCPUs (AMD EPYC, Intel Xeon).", "HSE06 single point without a core hole, in VASP, from a semilocal warm-up, 2 runs (120 atoms): 841 to 1,033 s each on 16 vCPUs (AMD EPYC).", "HSE06 single point with a core hole, in VASP, from a semilocal warm-up, 4 runs (120 atoms): 912 to 1,072 s each on 16 vCPUs (AMD EPYC, Intel Xeon).", "PBEsol single points without a core hole and with each, in VASP, from a semilocal warm-up, 3 runs (120 atoms): 160 to 321 s each on 16 vCPUs (AMD EPYC, Intel Xeon).", "PBEsol single point without a core hole, in VASP, from a semilocal warm-up (120 atoms): 90 s on 16 vCPUs (Intel Xeon)."]}